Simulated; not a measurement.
{"reaction": "Si(vinyl)(OMe)3 → Si(OMe)3 + vinyl", "what": "Loss of vinyl from trimethoxy(vinyl)silane as a radical, in the gas", "ligands": {"vinyl": "vinyl", "OMe": "methoxo"}, "about": "Each species is calculated as one uncharged molecule in vacuum, in its lowest form found, whatever its form in a real solid, liquid or vapour. Molecules are chosen to fill series, and some have never been made.", "series": ["Loss of vinyl from M(vinyl)(OMe)3 as a radical, in the gas", "Loss of X from Si(OMe)3X as a radical, in the gas", "Loss of vinyl from Si(vinyl)Z3 as a radical, in the gas"], "method": {"program": "The DFT code, in Gaussian basis sets, with all electrons and scalar relativity (X2C).", "structures": "Shapes, conformers and spins were searched with the learned potential OrbMol-v2. The lowest few of each spin were then relaxed in PBE0-D3(BJ), which also gave the harmonic vibrations. That used x2c-TZVPPall on C and H, and the energies' basis on other atoms.", "energies": "Single points on those structures, each with a search for lower electronic states, in x2c-TZVPPall (quadruple zeta from K on) with added diffuse functions, and with no counterpoise correction. Open shells are unrestricted, and so is a singlet where that lowers it. Each species has the spin that is lowest in ωB97M-V, which is the main method. ωB97M(2) is a double hybrid.", "CCSD(T)": "On restricted Hartree–Fock orbitals, in x2c-TZVPPall, plus MP2's change on going to x2c-QZVPPall with added diffuse functions. Hf to Hg instead have cc-pwCVTZ-PP and cc-pwCVQZ-PP, with core potentials. The valence is correlated, with any shells just under it, and the rest is frozen. It isn't extrapolated to a complete basis.", "thermal_terms": "An ideal gas at 1 bar, of rigid rotors with PBE0-D3(BJ)'s unscaled harmonic vibrations. The entropy of modes under about 100 cm⁻¹ is damped by Grimme's formula. Only one conformer counts, so entropies and free energies of floppy molecules are rough. All the methods share these terms, and the spin–orbit shift.", "charges_and_bond_orders": "Intrinsic charges and spin populations come from the DFT code's own form of intrinsic atomic orbitals, and bond orders are Wiberg–Mayer indices in similar orbitals.", "spin_orbit_coupling": "Only degenerate radicals' first-order lowering is counted, from their PBE0 orbitals, or for a free atom from the DFT code's built-in PBE atom."}, "check_against_measurements": "This reaction counts as unchecked, as the check had too few cases like it. On 36 measured main-group bond enthalpies (nearly all to H, halogens or alkyls, and none of them to Ga or In), ωB97M-V is off by a mean of 10 kJ/mol (3.1%), and passes the marks that were set beforehand.", "check_of_the_search": "Of 139 random reactions that were searched again, with 2.5 times the effort and other random starts, 0 of 263 species and 2 of 32 saddles came out over 4 kJ/mol lower. The largest fall in a barrier was 41 kJ/mol (13%). The reaction enthalpies moved by a mean of 0.1 kJ/mol (0.04%). That leaves out 1 whose repeat hadn't ended.", "products_less_reactants": {"enthalpy_at_298_K_kJ_per_mol": {"ωB97M-V": 445.7, "PBE0-D3(BJ)": 420.5, "r²SCAN-D4": 402.2, "ωB97M(2)": 443.3, "CCSD(T)": 438.4}, "agreement": "The 5 values agree on its sign. They span 43 kJ/mol, or 10% of ωB97M-V's.", "its_parts_kJ_per_mol": {"ωB97M-V electronic energy": 460.7, "spin–orbit shift": 0.0, "PBE0-D3(BJ) zero-point energy": -18.9, "heating to 298 K": 3.9}, "PBE0-D3(BJ)_entropy_at_298_K_J_per_mol_K": 183, "ωB97M-V_Gibbs_energy_at_1_bar_kJ_per_mol": {"298 K": 391, "500 K": 354, "700 K": 317}, "D3(BJ)_dispersion's_part_of_PBE0's_value_kJ_per_mol": 13.6}, "the_broken_bond_in_PBE0-D3(BJ)": {"ligand": "vinyl", "distances_Å": {"Si–C": 1.846}, "bond_order": 0.81, "relaxed_force_constant_N_per_m": 317, "ligand's_intrinsic_charge_e": -0.31, "ligand's_Bader_charge_e": -0.71, "electronic_energy_to_part_the_unrelaxed_fragments_kJ_per_mol": 458, "their_relaxation_afterwards_kJ_per_mol": {"the rest": -4, "the ligand": -19}}, "ceilings_on_the_rate": {"method": "A rough ceiling, as no path was searched: the equilibrium constant, times the rate at which the two products would rejoin if every collision of hard spheres 5 Å across did so, and at most kT/h. A barrier to rejoining, a change of spin or the need to line up makes the real rate lower, perhaps by powers of ten. It's the forward rate alone, in the high-pressure limit, so a small molecule at a reactor's pressure can be far slower, and a surface far faster. The rates aren't checked against measurements, and an error of 10 kJ/mol changes one 8-fold at 300 °C. The methods share their entropies, whose error can be tenfold too, and isn't in the spread.", "200 °C": {"log10_of_the_rate_per_s": {"ωB97M-V": -29.7, "PBE0-D3(BJ)": -26.9, "r²SCAN-D4": -24.9, "ωB97M(2)": -29.4, "CCSD(T)": -28.9}, "spread_across_methods_in_powers_of_ten": 4.8, "in_ωB97M-V": {"set_by": "the products' parting", "ΔH_kJ_per_mol": 445, "log10_of_the_prefactor_of_exp(−ΔH/RT)_per_s": 19.5}}, "300 °C": {"log10_of_the_rate_per_s": {"ωB97M-V": -21.1, "PBE0-D3(BJ)": -18.8, "r²SCAN-D4": -17.2, "ωB97M(2)": -20.9, "CCSD(T)": -20.5}, "spread_across_methods_in_powers_of_ten": 4.0, "in_ωB97M-V": {"set_by": "the products' parting", "ΔH_kJ_per_mol": 445, "log10_of_the_prefactor_of_exp(−ΔH/RT)_per_s": 19.4}}, "400 °C": {"log10_of_the_rate_per_s": {"ωB97M-V": -15.1, "PBE0-D3(BJ)": -13.2, "r²SCAN-D4": -11.8, "ωB97M(2)": -14.9, "CCSD(T)": -14.6}, "spread_across_methods_in_powers_of_ten": 3.4, "in_ωB97M-V": {"set_by": "the products' parting", "ΔH_kJ_per_mol": 444, "log10_of_the_prefactor_of_exp(−ΔH/RT)_per_s": 19.3}}}, "species": [{"species": "Si(vinyl)(OMe)3", "name": "trimethoxy(vinyl)silane", "formula": "C5H12O3Si", "spin": "singlet", "starts_relaxed": {"by the learned potential": 40, "by DFT, until clearly higher": 3}, "in_PBE0-D3(BJ)": {"bonds_to_the_centre": [{"ligand": "vinyl", "count": 1, "distances_Å": {"Si–C": 1.846}, "bond_order": 0.81, "relaxed_force_constant_N_per_m": 317, "ligand's_intrinsic_charge_e": -0.31}, {"ligand": "OMe", "count": 2, "distances_Å": {"Si–O": 1.638}, "bond_order": 0.75, "relaxed_force_constant_N_per_m": 460, "ligand's_intrinsic_charge_e": -0.46}, {"ligand": "OMe", "count": 1, "distances_Å": {"Si–O": 1.627}, "bond_order": 0.79, "relaxed_force_constant_N_per_m": 492, "ligand's_intrinsic_charge_e": -0.45}], "angles_degrees": {"C–Si–O": [107, 111, 113], "O–Si–O": [106, 108, 113]}, "centre's_charge_e": {"intrinsic": 1.68, "Bader": 3.18}, "dipole_moment_D": 1.08, "highest_filled_level_eV": -7.96, "orbital_gap_eV": 7.42, "zero_point_energy_kJ_per_mol": 450.7, "entropy_at_298_K_J_per_mol_K": 478, "strongest_harmonic_infrared_bands_[cm⁻¹,km/mol]": [[792, 138], [834, 129], [1146, 593], [1217, 282], [3024, 178]], "atoms_Å": "Si 0.000 0.000 0.000; C 1.143 -2.118 1.425; C 0.525 -0.942 1.499; H 1.483 -2.652 2.307; H 1.338 -2.599 0.471; H 0.358 -0.507 2.481; C -1.164 -2.020 -1.343; O -0.187 -1.006 -1.279; H -2.174 -1.598 -1.346; H -1.083 -2.712 -0.500; H -1.018 -2.578 -2.268; C -2.001 1.725 -0.458; O -1.370 0.788 0.388; H -2.924 2.048 0.023; H -1.362 2.597 -0.622; H -2.247 1.286 -1.429; C 2.359 0.790 -1.004; O 1.096 1.112 -0.469; H 2.943 0.181 -0.306; H 2.260 0.246 -1.947; H 2.898 1.720 -1.188"}}, {"species": "Si(OMe)3", "name": "trimethoxosilicon", "formula": "C3H9O3Si", "spin": "doublet", "⟨S²⟩_in_ωB97M-V": 0.751, "starts_relaxed": {"by the learned potential": 32, "by DFT, until clearly higher": 2}, "in_PBE0-D3(BJ)": {"bonds_to_the_centre": [{"ligand": "OMe", "count": 3, "distances_Å": {"Si–O": 1.635}, "bond_order": 0.82, "relaxed_force_constant_N_per_m": 456, "ligand's_intrinsic_charge_e": -0.45}], "angles_degrees": {"O–Si–O": [108]}, "centre's_charge_e": {"intrinsic": 1.34, "Bader": 2.45}, "centre's_intrinsic_spin_population": 0.73, "dipole_moment_D": 0.55, "highest_filled_level_eV": -5.62, "orbital_gap_eV": 3.81, "zero_point_energy_kJ_per_mol": 335.6, "entropy_at_298_K_J_per_mol_K": 427, "strongest_harmonic_infrared_bands_[cm⁻¹,km/mol]": [[823, 181], [1141, 726], [1209, 246], [3029, 204], [3098, 80]], "atoms_Å": "Si 0.000 0.000 0.000; C 1.445 -1.307 1.879; O 1.193 -0.985 0.527; H 1.682 -0.411 2.458; H 2.299 -1.983 1.908; H 0.588 -1.808 2.337; C 0.248 -0.805 -2.572; O 0.193 0.224 -1.608; H 0.373 -0.341 -3.551; H 1.093 -1.473 -2.386; H -0.674 -1.394 -2.581; C -0.594 2.602 0.453; O 0.165 1.447 0.743; H -0.453 2.915 -0.584; H -1.661 2.433 0.629; H -0.255 3.400 1.113"}}, {"species": "vinyl", "name": "vinyl radical", "formula": "C2H3", "smiles": "[CH]=C", "spin": "doublet", "⟨S²⟩_in_ωB97M-V": 0.762}], "run_times": ["search over shapes, conformers and spins, with the learned potential OrbMol-v2, 3 runs (5 to 21 atoms): 14 to 106 s each on 4 vCPUs (AMD EPYC).", "PBE0-D3(BJ) relaxations and vibrations, in the DFT code, 2 runs (16 to 21 atoms): 60 to 186 s each on 8 vCPUs (AMD EPYC).", "single points in four functionals, with PBE0's charges and bond orders, in the DFT code, 2 runs (16 to 21 atoms): 38 to 88 s each on 8 vCPUs (AMD EPYC).", "PBE0-D3(BJ) relaxations and vibrations, in the DFT code (5 atoms): 19 s on 4 vCPUs (AMD EPYC).", "single points in four functionals, with PBE0's charges and bond orders, in the DFT code (5 atoms): 16 s on 4 vCPUs (AMD EPYC).", "CCSD(T) in a triple-zeta basis, and MP2 in a quadruple-zeta one, in the DFT code (21 atoms): 218 s on 32 vCPUs (AMD EPYC).", "CCSD(T) in a triple-zeta basis, and MP2 in a quadruple-zeta one, in the DFT code (16 atoms): 532 s on 16 vCPUs (AMD EPYC).", "CCSD(T) in a triple-zeta basis, and MP2 in a quadruple-zeta one, in the DFT code (5 atoms): 8 s on 4 vCPUs (AMD EPYC).", "PBE0-D3(BJ) single points of the two unrelaxed fragments, in the DFT code (16 atoms): 6 s on 4 vCPUs (AMD EPYC)."]}